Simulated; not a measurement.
{"material": "amorphous La₅₂Al₃₁Zr₁₇ oxide", "family": "amorphous high-κ oxides", "design": {"base": "La", "second": "Al", "second_percent": 31, "third": "Zr", "third_percent": 17, "fourth": null, "fourth_percent": 0, "nitrogen": 0}, "nominal_atomic_percent": {"Al": 11.99, "La": 20.12, "O": 61.32, "Zr": 6.58}, "method": "One cell of this glass, which learned potentials quenched from the melt and DFT then relaxed. One cell's values scatter about the glass's. Springs kept the hot anions from pairing. So fast a quench leaves more disorder than a real glass has, and the composition may really crystallise or unmix. VASP then calculated the cells in r²SCAN+rVV10 at one k-point, without spin. A cell counts as relaxed if no force is over 0.15 eV/Å. A learned potential proposes how the ions follow a strain or a field, and directions in which it slides are pinned. That can leave one cell's modulus a fifth too high. The moduli are Voigt's averages, an upper bound. Neighbours are counted within 1.32 times the cation's usual distance to its three nearest anions, and their means are over the cations. The mean bond length averages each kind of bond's median. The formation energy is from the elements' crystals and molecules, whose runs had their own cutoff and k-meshes, with no correction. The electrons' responses are plain r²SCAN's. The spectrum is of independent electrons on a finer mesh, with the empty bands raised by HSE06's shift. Tauc's line is fitted where α is 30,000 to 200,000 per cm, and no gap is given where it ends well below the cells' lowest transitions. The index is at 633 nm, from ε∞ in a finite field, with that spectrum's dispersion.", "check_against_measurements": {"summary": "Against measurements on dense films and bulk glasses of oxides and oxynitrides, this method's mean error, and its root-mean-square error in a change, were: density 1% low and 5% (45 cases); Young's modulus 18% low and 21% (29 cases); index 1% high and 3% (34 cases); dielectric constant κ 3% low and 37% (76 cases); Tauc gap 13% low and 23% (31 cases, and 1 with no value). Over amorphous materials of all sorts, they were 1% high and 2% for 50 bond lengths, and 1% high and 13% for 53 coordination numbers. No formation energy or thermal conductivity was compared.", "properties": {"density": {"bar": "met", "least_change_taken_as_resolved": "12%"}, "Young's modulus": {"bar": "missed, with an error in a change of 21% (23% among films), against a bar of 11% and 64% for predicting no change", "least_change_taken_as_resolved": "26%"}, "refractive index": {"bar": "missed, with an error in a change of 4.1% among films, against a bar of 3.5% and 19% for predicting no change", "least_change_taken_as_resolved": "7%"}, "dielectric constant κ": {"bar": "missed, with an error in a change of 37% (45% among films), against a bar of 15% and 90% for predicting no change", "least_change_taken_as_resolved": "57%"}, "Tauc gap": {"bar": "missed, with an error in a change of 23%, against a bar of 9% and 39% for predicting no change", "least_change_taken_as_resolved": "26%"}, "mean bond length": {"bar": "missed, with an error in a change of 2.7% among films, against a bar of 2% and 22% for predicting no change", "least_change_taken_as_resolved": "4%"}, "mean coordination number": {"bar": "missed, with an error in a change of 13% (15% among films), against a bar of 10% and 69% for predicting no change", "least_change_taken_as_resolved": "17%"}}}, "known_limit": "In the comparison with measurements, five of nine films with much La or Zr had a calculated κ of 1.6 to 1.8 times the measured one, though two of LaLuO₃ had a third too little. So a rise in κ that comes from adding either may not be real.", "atoms_in_the_cell": {"Al": 12, "La": 20, "O": 60, "Zr": 6}, "density_g_per_cm3": 5.272, "youngs_modulus_gpa": 88.849, "mean_coordination": 5.789, "mean_bond_length_angstrom": 2.278, "formation_energy_ev_per_atom": -3.562, "static_dielectric_constant": 20.467, "refractive_index": 1.968, "tauc_gap_ev": 5.44, "bulk_modulus_gpa": 94.777, "shear_modulus_gpa": 33.06, "electronic_dielectric_constant": 3.763, "hse06_gap_between_levels_at_gamma_ev": 5.283, "failures": [], "structure_from_the_learned_potential": {"cubic_cell_side_angstrom": 11.335, "positions_angstrom": {"Al": [[3.414, 2.078, 10.25], [3.338, 4.446, 0.755], [9.731, 10.184, 2.361], [0.467, 2.938, 3.737], [10.631, 7.728, 3.802], [8.461, 8.292, 5.764], [5.629, 4.223, 7.024], [4.557, 9.029, 9.088], [9.966, 7.209, 0.575], [6.433, 1.331, 10.324], [0.879, 5.527, 2.292], [10.036, 3.696, 1.292]], "La": [[4.182, 4.562, 4.25], [6.046, 0.422, 7.29], [0.077, 4.871, 9.854], [9.969, 8.415, 8.727], [1.27, 6.09, 6.544], [5.31, 6.977, 1.623], [2.747, 2.558, 6.994], [6.034, 2.566, 1.724], [8.061, 5.102, 3.576], [11.094, 10.708, 5.685], [8.613, 5.291, 7.22], [9.632, 1.546, 9.225], [3.055, 0.632, 3.605], [2.195, 7.617, 10.785], [7.576, 5.141, 10.598], [2.613, 8.083, 3.672], [8.323, 1.75, 4.341], [4.341, 10.564, 0.6], [7.647, 9.713, 0.099], [5.474, 7.445, 6.206]], "O": [[10.829, 1.664, 4.547], [3.6, 2.715, 0.519], [1.367, 2.073, 2.532], [0.529, 1.158, 7.457], [9.495, 9.427, 6.586], [5.381, 2.53, 7.059], [2.174, 5.741, 3.437], [3.078, 7.779, 6.09], [1.876, 10.332, 4.832], [3.928, 4.914, 6.847], [5.114, 0.423, 2.657], [3.108, 0.267, 7.423], [4.957, 9.603, 7.473], [8.666, 3.1, 2.193], [9.212, 4.039, 9.164], [1.889, 1.127, 10.305], [10.879, 2.696, 0.084], [9.182, 7.113, 4.619], [5.643, 9.228, 10.419], [10.587, 11.333, 1.346], [4.419, 7.339, 8.744], [11.089, 4.193, 2.692], [7.561, 0.538, 9.23], [4.768, 1.043, 9.83], [4.783, 6.911, 3.882], [6.734, 0.363, 5.143], [7.011, 8.801, 4.94], [6.536, 3.34, 3.8], [4.506, 4.585, 2.044], [3.225, 3.449, 9.201], [8.242, 10.946, 2.978], [0.606, 7.496, 4.907], [7.151, 5.623, 1.524], [1.179, 9.581, 7.401], [4.415, 9.907, 4.697], [11.113, 6.948, 2.232], [10.593, 9.491, 3.694], [6.838, 2.947, 10.836], [9.813, 5.303, 0.493], [1.045, 3.663, 5.235], [6.538, 0.409, 0.453], [10.629, 6.45, 7.862], [9.172, 1.647, 6.932], [9.382, 3.979, 5.421], [0.444, 3.879, 7.757], [6.138, 9.226, 1.88], [2.014, 6.05, 8.951], [3.486, 2.445, 4.835], [10.889, 10.751, 9.495], [6.511, 5.168, 5.828], [8.613, 7.477, 10.556], [1.686, 5.155, 0.744], [4.105, 5.683, 11.019], [9.36, 8.735, 1.39], [2.254, 11.109, 1.481], [11.277, 7.392, 10.689], [2.957, 9.672, 9.682], [3.315, 8.294, 1.348], [6.086, 4.966, 8.558], [7.855, 7.442, 7.203]], "Zr": [[3.977, 5.409, 8.989], [0.826, 1.047, 0.884], [3.081, 9.795, 6.388], [10.795, 2.8, 6.389], [6.29, 10.284, 3.698], [1.421, 11.06, 8.781]]}}, "structure_relaxed_by_dft": {"cubic_cell_side_angstrom": 11.323, "positions_angstrom": {"Al": [[3.419, 2.073, 10.24], [3.344, 4.435, 0.749], [9.71, 10.174, 2.364], [0.483, 2.94, 3.73], [10.604, 7.721, 3.787], [8.445, 8.296, 5.753], [5.637, 4.214, 7.007], [4.554, 9.01, 9.08], [9.957, 7.201, 0.572], [6.429, 1.309, 10.312], [0.882, 5.521, 2.28], [10.027, 3.692, 1.287]], "La": [[4.179, 4.552, 4.252], [6.035, 0.412, 7.275], [0.091, 4.871, 9.831], [9.991, 8.435, 8.72], [1.278, 6.086, 6.524], [5.3, 6.978, 1.63], [2.737, 2.566, 6.99], [6.042, 2.579, 1.716], [8.04, 5.1, 3.58], [11.076, 10.699, 5.688], [8.609, 5.309, 7.211], [9.574, 1.567, 9.235], [3.042, 0.616, 3.606], [2.204, 7.607, 10.773], [7.576, 5.138, 10.578], [2.594, 8.076, 3.667], [8.314, 1.753, 4.345], [4.325, 10.554, 0.587], [7.634, 9.703, 0.103], [5.475, 7.433, 6.195]], "O": [[10.828, 1.667, 4.55], [3.623, 2.706, 0.518], [1.365, 2.072, 2.516], [0.531, 1.153, 7.429], [9.47, 9.429, 6.584], [5.374, 2.528, 7.068], [2.175, 5.727, 3.433], [3.071, 7.762, 6.083], [1.859, 10.297, 4.838], [3.935, 4.904, 6.836], [5.098, 0.444, 2.656], [3.097, 0.268, 7.416], [4.953, 9.591, 7.469], [8.659, 3.091, 2.196], [9.206, 4.047, 9.141], [1.903, 1.123, 10.3], [10.862, 2.692, 0.071], [9.152, 7.113, 4.605], [5.633, 9.188, 10.42], [10.557, 11.319, 1.345], [4.422, 7.327, 8.726], [11.081, 4.188, 2.685], [7.54, 0.486, 9.222], [4.764, 1.026, 9.824], [4.796, 6.901, 3.884], [6.727, 0.373, 5.14], [6.994, 8.81, 4.943], [6.528, 3.325, 3.807], [4.506, 4.57, 2.045], [3.213, 3.45, 9.203], [8.223, 10.935, 2.977], [0.589, 7.479, 4.893], [7.14, 5.613, 1.514], [1.165, 9.564, 7.412], [4.396, 9.91, 4.697], [11.106, 6.943, 2.225], [10.571, 9.481, 3.697], [6.888, 2.918, 10.8], [9.803, 5.3, 0.497], [1.047, 3.673, 5.231], [6.531, 0.408, 0.464], [10.631, 6.456, 7.848], [9.151, 1.655, 6.922], [9.375, 3.988, 5.418], [0.457, 3.865, 7.749], [6.114, 9.227, 1.881], [2.029, 6.045, 8.934], [3.453, 2.436, 4.831], [10.872, 10.772, 9.492], [6.511, 5.167, 5.807], [8.624, 7.469, 10.528], [1.693, 5.14, 0.734], [4.124, 5.666, 11.007], [9.339, 8.712, 1.402], [2.239, 11.084, 1.489], [11.278, 7.387, 10.681], [2.965, 9.659, 9.677], [3.303, 8.276, 1.356], [6.094, 4.965, 8.539], [7.833, 7.444, 7.189]], "Zr": [[3.985, 5.396, 8.979], [0.817, 1.036, 0.875], [3.064, 9.775, 6.394], [10.783, 2.797, 6.384], [6.276, 10.285, 3.694], [1.414, 11.067, 8.772]]}}, "run_times": ["melt and quench on the learned potential PET-MAD-S 1.6 (with VASP's single points, to correct its pressure), 6 runs (98 to 101 atoms): 4,373 to 7,517 s each on 4 vCPUs (AMD EPYC, Intel Xeon).", "r²SCAN+rVV10 relaxation in VASP, 6 runs (98 to 101 atoms): 474 to 1,672 s each on 16 vCPUs (AMD EPYC, Intel Xeon).", "r²SCAN response to a field in VASP, 4 runs (98 to 101 atoms): 1,759 to 3,424 s each on 16 vCPUs (AMD EPYC, Intel Xeon).", "r²SCAN+rVV10 force constants in VASP, 4 runs (98 to 101 atoms): 1,058 to 2,016 s each on 16 vCPUs (AMD EPYC, Intel Xeon).", "r²SCAN+rVV10 elastic constants in VASP, 6 runs (98 to 101 atoms): 1,253 to 2,969 s each on 16 vCPUs (AMD EPYC, Intel Xeon).", "HSE06 levels in VASP, 4 runs (98 to 101 atoms): 357 to 485 s each on 16 vCPUs (AMD EPYC, Intel Xeon).", "r²SCAN optical spectrum in VASP, 4 runs (98 to 101 atoms): 1,193 to 2,087 s each on 16 vCPUs (AMD EPYC, Intel Xeon)."]}